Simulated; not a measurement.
{"formula": "Sc3ZnO", "space_group": "P6_3/m", "property": "magnetic moments under pressure", "method": {"name": "r²SCAN, from cells of slightly less and more volume with the shape and atoms relaxed, at 0 K", "program": "dft", "known_error": "In our tests of r²SCAN on three strongly magnetic metals, the net moment's fall with pressure was within 12% of the measured one in two of them, but three times too small in YFe₂, and in 29 crystals whose d ln m/d ln V was 1 or more, another meta-GGA found no magnetic order in half, and typically differed by a factor of two in the rest."}, "notes": ["The remaining notes are on the crystal's structure and ground state.", "r²SCAN can give a metal moments that are too large, or that the real one lacks, and can choose the wrong order."], "caution": "The crystal's structure or ground state is in some doubt; see the notes after the results.", "values": {"log_moment_slope_with_log_volume": 0.13, "hydrostatic_bulk_modulus_GPa": 94.1}, "structure": {"cell": {"a": 6.107, "c": 5.167}, "sites": [["Sc", "6h", 0.3364, 0.1336, 0.25], ["Zn", "2c", "1/3", "2/3", 0.25], ["O", "2b", 0, 0, 0]], "relaxed_in": "r²SCAN", "starting_structure": "a calculated one from the Alexandria database"}, "ground_state": {"method": "r²SCAN", "program": "dft", "energy_above_hull_meV_per_atom": 62, "magnetic_order": "ferromagnetic", "kind_of_order_is_decided_in_this_method": false}, "notes_on_the_results": {"notes": ["With 2% less and more volume (steps of 0.02 in ln V), and the shape and atoms relaxed, in the same magnetic order, the pressure changes by +1.96 and −1.81 GPa, which is a bulk modulus of 94.1 GPa. Each 1% of volume changes a by 0.33% and c by 0.35%.", "The integral of the spin density's size, which is 0.24 μB per atom, changes by −0.21% when squeezed and by +0.30% when stretched, so d ln m/d ln V is 0.13. The net moment changes by +0.001 and +0.001 μB per formula unit.", "The remaining notes are on the crystal's structure and ground state.", "The crystal lies 62 meV per atom above another structure of this formula, one from OQMD in space group Pm-3m.", "The magnetic order is undecided, since a rougher run with opposed spins, which are slight within the atomic spheres, ended near or below parallel spins and wasn't followed up."]}, "run_times": {"this_property": ["r²SCAN relaxation in a fixed cell, 5 runs (10 atoms, 640 k-points, spin-polarised): from 13 s to 32 s (both of those: 3 steps) on 16 vCPUs, summing to 1.8 min."]}}